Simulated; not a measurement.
{"formula": "ScCu2", "space_group": "I4/mmm", "property": "relaxed structure and ground state", "method": {"name": "r²SCAN+rVV10", "program": "dft", "in_general": "The crystal is relaxed with density functional theory in a plane-wave PAW code, using r²SCAN+rVV10, with spin. That is r²SCAN, a meta-GGA functional, with the nonlocal rVV10 term for dispersion forces. DFT starts from a learned potential's guess (PET-MAD or PET-OMat) where that lies near the starting structure, and from the starting structure too where the guess goes far. A few collinear magnetic orders are tried wherever a moment survives, and the relaxation keeps the starting symmetry unless such an order lowers it. All this is at 0 K, for perfectly ordered crystals, without zero-point energy, spin–orbit coupling or a Hubbard U."}, "values": {"volume_Å3_per_atom": 14.66, "density_g_per_cm3": 6.5, "formation_energy_eV_per_atom": -0.24, "cohesive_energy_eV_per_atom": 4.4, "band_gap_eV": 0.0, "magnetic_order": "none"}, "structure": {"cell": {"a": 3.254, "c": 8.303}, "sites": [["Sc", "2a", 0, 0, 0], ["Cu", "4e", 0, 0, 0.3251]], "relaxed_in": "r²SCAN+rVV10", "starting_structure": "a calculated one from the Materials Project", "before_relaxation": {"space_group": "I4/mmm", "cell": {"a": 3.276, "c": 8.326}, "sites": [["Sc", "2a", 0, 0, 0], ["Cu", "4e", 0, 0, 0.3262]]}}, "notes_on_the_results": {"notes": ["Relaxed ScCu₂: space group I4/mmm, 3 atoms in the primitive cell, 14.66 Å³ per atom, 6.50 g/cm³", "Neighbours: Sc has 10 Cu (2 at 2.70 and 8 at 2.72 Å) and 4 Sc at 3.25 Å. Cu has 5 Cu (4 at 2.62 and 1 at 2.90 Å) and 5 Sc (1 at 2.70 and 4 at 2.72 Å).", "Formation energy: −0.240 eV per atom, from hcp Sc (space group P6_3/mmc, ferromagnetic in r²SCAN+rVV10, unlike the real metal; the moments lower it by about 40 meV per atom) and fcc Cu (space group Fm-3m).", "Cohesive energy: 4.40 eV per atom, from free atoms. The elements' own are Sc 4.21, Cu 4.13. The calculated values leave out spin–orbit coupling, which lowers the cohesive energy of this crystal by 0.01 eV per atom, to 4.39. That estimate has only the changes in the elements' own cohesive energies.", "Magnetism: no moments. No lower state came from starting with parallel spins.", "Band gap (r²SCAN+rVV10): none, so it is a metal. The density of states at the Fermi level, averaged over about 0.1 eV, is 0.36 per eV per atom."]}, "run_times": {"this_calculation": ["r²SCAN+rVV10 single point, 4 runs (3 atoms): from 3 s (864 k-points, light settings) to 4 s (864 k-points, spin-polarised, light settings) on 4 vCPUs (AMD EPYC), summing to 15 s.", "r²SCAN+rVV10 relaxation (3 atoms, 864 k-points, 5 steps): 5 s on 4 vCPUs (AMD EPYC).", "r²SCAN+rVV10 relaxation (3 atoms, 4,800 k-points, 5 steps): 11 s on 16 vCPUs (AMD EPYC).", "r²SCAN+rVV10 single point with band energies (3 atoms, 972 k-points, bands at 387 k-points): 5 s on 4 vCPUs (AMD EPYC).", "Together these used 4.6 vCPU-minutes."]}}